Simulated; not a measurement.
{"material": "amorphous Si₄₆H₂₈N₂₆ at 2.117 g/cm³", "family": "covalent amorphous films", "design": {"base": "Si", "second": "N", "second_percent": 26, "third": "H", "third_percent": 28, "fourth": null, "fourth_percent": 0, "packing": 86}, "nominal_atomic_percent": {"H": 28.0, "N": 26.0, "Si": 46.0}, "method": "One cell of this glass, which learned potentials quenched from the melt and DFT then relaxed. One cell's values scatter about the glass's. Springs hindered gas molecules from forming while it was hot, and where there is Si they also hinder any O from bonding to C or H. The density is an input. So fast a quench leaves far more dangling bonds than a real film has, and the composition may really crystallise or unmix. VASP then calculated the cells in r²SCAN+rVV10 at one k-point, without spin. A cell counts as relaxed if no force is over 0.15 eV/Å. A learned potential proposes how the ions follow a strain or a field, and directions in which it slides are pinned. That can leave one cell's modulus a fifth too high. The moduli are Voigt's averages, an upper bound. Neighbours are counted within 0.4 Å of the sum of their covalent radii but not across four-membered rings, and their means are over the atoms other than hydrogen. The mean bond length averages each kind of bond's median, and leaves out bonds to hydrogen. The formation energy is from the elements' crystals and molecules, whose runs had their own cutoff and k-meshes, with no correction. The electrons' responses are plain r²SCAN's. The spectrum is of independent electrons on a finer mesh, with the empty bands raised by HSE06's shift. The index is at 633 nm, from ε∞ in a finite field, with that spectrum's dispersion. A defect's absorption can pull a cell's index below √ε∞.", "check_against_measurements": {"summary": "Against measurements on deposited films, at their measured densities, this method's mean error, and its root-mean-square error in a change, were: Young's modulus 15% high and 31% (9 cases, and 4 with no value); index 31% high and 76% (10 cases, and 7 with no value); dielectric constant κ 4% low and 23% (13 cases, and 1 with no value). Over amorphous materials of all sorts, they were 1% high and 2% for 50 bond lengths, and 1% high and 13% for 53 coordination numbers. The index did no better than predicting no change. No formation energy or thermal conductivity was compared.", "properties": {"Young's modulus": {"bar": "missed, with an error in a change of 31%, against a bar of 22% and 143% for predicting no change", "least_change_taken_as_resolved": "37%"}, "dielectric constant κ": {"bar": "missed, with an error in a change of 23%, against a bar of 15% and 40% for predicting no change", "least_change_taken_as_resolved": "27%"}, "mean bond length": {"bar": "missed, with an error in a change of 2.7% among films, against a bar of 2% and 22% for predicting no change", "least_change_taken_as_resolved": "4%"}, "mean coordination number": {"bar": "missed, with an error in a change of 13% (15% among films), against a bar of 10% and 69% for predicting no change", "least_change_taken_as_resolved": "17%"}}, "failed": {"refractive index": "an error in a change of 76%, against a bar of 3.5% and 18% for predicting no change"}}, "atoms_in_the_cell": {"H": 34, "N": 32, "Si": 56}, "density_g_per_cm3": 2.117, "youngs_modulus_gpa": 88.645, "mean_coordination": 3.625, "mean_bond_length_angstrom": 1.946, "formation_energy_ev_per_atom": -0.416, "pressure_gpa": -0.19, "static_dielectric_constant": 8.02, "refractive_index": 2.581, "bulk_modulus_gpa": 57.56, "shear_modulus_gpa": 35.648, "electronic_dielectric_constant": 5.632, "hse06_gap_between_levels_at_gamma_ev": 0.943, "failures": [], "structure_from_the_learned_potential": {"cubic_cell_side_angstrom": 11.726, "positions_angstrom": {"H": [[1.934, 7.285, 1.308], [11.633, 10.842, 10.974], [10.486, 6.677, 9.663], [4.351, 4.634, 0.804], [3.27, 7.147, 10.517], [1.171, 6.006, 10.499], [5.083, 1.047, 6.445], [5.644, 3.168, 10.252], [0.164, 0.97, 8.645], [8.043, 5.467, 9.842], [7.693, 3.391, 8.859], [10.897, 0.687, 0.168], [9.619, 2.453, 0.809], [4.032, 2.292, 7.854], [4.708, 8.337, 8.261], [5.204, 7.238, 2.212], [0.809, 3.088, 9.745], [9.944, 8.578, 11.057], [8.468, 8.45, 2.792], [1.179, 7.816, 3.392], [2.024, 6.856, 6.098], [11.165, 4.04, 8.194], [5.753, 3.543, 4.199], [3.089, 3.742, 10.069], [9.239, 5.326, 2.589], [9.41, 3.254, 10.277], [7.903, 6.962, 0.072], [11.264, 1.821, 6.825], [10.994, 4.308, 0.751], [10.387, 10.324, 1.258], [6.851, 5.493, 2.492], [11.37, 7.996, 1.413], [3.972, 2.162, 4.632], [5.965, 5.747, 11.055]], "N": [[7.974, 4.387, 0.437], [10.531, 0.822, 2.72], [5.788, 9.919, 6.588], [4.758, 0.887, 11.332], [1.402, 10.066, 4.662], [3.555, 8.834, 3.422], [1.469, 10.446, 8.939], [1.638, 0.344, 6.603], [5.214, 2.381, 1.964], [1.62, 7.614, 8.484], [2.603, 1.194, 9.393], [3.814, 11.305, 4.753], [8.596, 10.908, 3.671], [0.452, 2.118, 4.492], [7.957, 8.823, 5.356], [2.964, 9.63, 6.885], [3.986, 11.319, 2.001], [5.537, 7.511, 4.822], [6.239, 0.988, 4.065], [4.506, 10.917, 9.034], [10.587, 8.798, 4.296], [6.693, 0.006, 1.598], [7.961, 3.117, 2.999], [7.537, 1.67, 11.303], [10.888, 11.437, 5.292], [2.5, 11.047, 11.386], [1.483, 9.844, 1.859], [1.122, 8.593, 11.022], [9.008, 1.632, 5.099], [6.007, 9.997, 3.709], [1.549, 1.078, 1.782], [0.082, 9.299, 6.878]], "Si": [[0.222, 1.018, 5.812], [6.974, 11.341, 3.264], [6.034, 1.76, 10.461], [3.599, 0.069, 10.293], [11.556, 4.83, 6.989], [8.218, 1.272, 6.605], [0.32, 3.917, 1.732], [3.907, 5.423, 8.092], [9.143, 11.381, 8.231], [10.075, 0.052, 1.215], [2.511, 10.831, 5.718], [2.342, 11.281, 1.365], [2.049, 2.59, 0.909], [8.685, 8.271, 6.852], [11.552, 9.851, 5.269], [6.091, 0.012, 8.996], [7.016, 11.115, 7.068], [8.925, 9.204, 3.969], [4.349, 10.349, 3.399], [0.249, 1.773, 2.764], [5.995, 6.216, 5.898], [5.115, 0.725, 1.304], [1.832, 7.287, 10.162], [1.472, 0.368, 8.36], [4.453, 9.801, 7.701], [7.253, 3.255, 7.45], [11.432, 3.715, 4.828], [4.769, 0.979, 5.01], [7.442, 5.699, 11.164], [0.723, 5.383, 3.535], [9.835, 8.013, 9.693], [7.909, 0.126, 0.35], [6.335, 2.541, 3.282], [4.884, 3.415, 7.427], [7.607, 8.265, 8.964], [10.714, 6.973, 4.252], [7.989, 4.858, 5.902], [6.264, 9.036, 5.135], [2.116, 2.635, 10.276], [8.984, 3.267, 4.465], [4.202, 4.76, 5.745], [1.534, 9.175, 7.784], [1.789, 6.212, 7.42], [9.802, 6.249, 6.305], [5.726, 6.968, 8.156], [1.185, 10.247, 10.598], [7.767, 10.53, 9.998], [10.364, 9.422, 7.864], [3.939, 3.613, 1.817], [9.745, 0.357, 4.18], [8.006, 4.627, 2.137], [1.879, 9.101, 3.365], [1.001, 8.404, 0.994], [8.682, 2.947, 11.528], [3.189, 5.211, 3.652], [4.424, 7.318, 3.472]]}}, "structure_relaxed_by_dft": {"cubic_cell_side_angstrom": 11.726, "positions_angstrom": {"H": [[1.961, 7.237, 1.331], [11.642, 10.791, 11.0], [10.538, 6.592, 9.668], [4.329, 4.657, 0.83], [3.396, 7.214, 10.493], [1.319, 5.984, 10.533], [5.003, 1.119, 6.464], [5.723, 3.132, 10.219], [0.156, 0.947, 8.669], [7.853, 5.422, 9.759], [7.752, 3.429, 8.837], [10.903, 0.654, 0.207], [9.632, 2.489, 0.805], [4.124, 2.307, 8.006], [4.684, 8.313, 8.24], [5.182, 7.24, 2.207], [0.718, 2.949, 9.825], [10.003, 8.508, 11.068], [8.413, 8.569, 2.734], [1.163, 7.817, 3.402], [1.997, 6.985, 6.049], [11.313, 4.044, 8.207], [5.758, 3.599, 4.192], [2.975, 3.745, 10.06], [9.274, 5.267, 2.409], [9.408, 3.244, 10.247], [7.611, 6.897, 11.686], [11.273, 1.849, 6.888], [11.06, 4.278, 0.718], [10.437, 10.305, 1.359], [6.864, 5.493, 2.44], [11.388, 7.975, 1.391], [3.93, 2.198, 4.582], [5.763, 5.546, 10.964]], "N": [[7.873, 4.316, 0.364], [10.522, 0.843, 2.747], [5.781, 9.926, 6.571], [4.786, 0.869, 11.334], [1.384, 10.092, 4.659], [3.544, 8.848, 3.446], [1.482, 10.428, 8.944], [1.635, 0.352, 6.617], [5.222, 2.397, 1.969], [1.694, 7.606, 8.473], [2.606, 1.177, 9.407], [3.8, 11.333, 4.754], [8.574, 10.968, 3.727], [0.445, 2.137, 4.516], [7.958, 8.823, 5.353], [2.968, 9.636, 6.876], [3.988, 11.329, 2.006], [5.518, 7.519, 4.823], [6.216, 1.028, 4.099], [4.526, 10.899, 9.024], [10.56, 8.849, 4.285], [6.695, 0.034, 1.637], [7.965, 3.132, 2.991], [7.576, 1.597, 11.289], [10.878, 11.468, 5.333], [2.516, 11.038, 11.385], [1.504, 9.824, 1.845], [1.196, 8.562, 11.019], [9.009, 1.696, 5.125], [6.0, 10.024, 3.725], [1.542, 1.056, 1.803], [0.101, 9.293, 6.876]], "Si": [[0.209, 1.047, 5.851], [6.96, 11.383, 3.306], [6.068, 1.709, 10.448], [3.62, 0.057, 10.296], [11.633, 4.865, 7.002], [8.116, 1.323, 6.576], [0.355, 3.939, 1.744], [3.922, 5.416, 8.267], [9.048, 11.274, 8.212], [10.085, 0.021, 1.268], [2.497, 10.844, 5.714], [2.346, 11.268, 1.365], [2.057, 2.56, 0.939], [8.728, 8.259, 6.833], [11.527, 9.866, 5.272], [6.148, 11.685, 8.984], [7.058, 11.097, 6.997], [8.913, 9.247, 3.944], [4.343, 10.364, 3.408], [0.25, 1.78, 2.784], [5.984, 6.218, 5.891], [5.118, 0.741, 1.313], [1.946, 7.274, 10.151], [1.472, 0.354, 8.372], [4.459, 9.82, 7.672], [7.254, 3.354, 7.438], [11.462, 3.767, 4.826], [4.725, 1.028, 5.016], [7.242, 5.581, 11.096], [0.716, 5.442, 3.539], [9.901, 7.938, 9.7], [7.916, 0.076, 0.394], [6.337, 2.57, 3.293], [4.898, 3.434, 7.447], [7.68, 8.259, 8.952], [10.501, 6.972, 4.016], [8.03, 4.947, 5.894], [6.262, 9.037, 5.129], [2.072, 2.588, 10.312], [8.994, 3.32, 4.452], [4.133, 4.802, 5.819], [1.552, 9.163, 7.782], [1.889, 6.244, 7.348], [9.911, 6.283, 6.255], [5.722, 6.99, 8.164], [1.205, 10.217, 10.605], [7.756, 10.471, 10.08], [10.397, 9.4, 7.878], [3.937, 3.615, 1.832], [9.743, 0.398, 4.221], [8.002, 4.606, 2.057], [1.858, 9.103, 3.376], [1.033, 8.361, 0.99], [8.68, 2.912, 11.495], [3.168, 5.202, 3.684], [4.405, 7.324, 3.475]]}}, "run_times": ["melt and quenches on learned NEPs in LAMMPS, and an anneal on PET-MAD-S 1.6, 6 runs (122 to 126 atoms): 8,137 to 10,302 s each on 4 vCPUs (AMD EPYC).", "r²SCAN+rVV10 relaxation in VASP, 6 runs (122 to 126 atoms): 497 to 2,784 s each on 16 vCPUs (AMD EPYC, Intel Xeon).", "r²SCAN response to a field in VASP, 4 runs (122 to 126 atoms): 1,064 to 2,047 s each on 16 vCPUs (AMD EPYC, Intel Xeon).", "r²SCAN+rVV10 force constants in VASP, 4 runs (122 to 126 atoms): 581 to 1,123 s each on 16 vCPUs (AMD EPYC, Intel Xeon).", "r²SCAN+rVV10 elastic constants in VASP, 6 runs (122 to 126 atoms): 1,141 to 2,626 s each on 16 vCPUs (AMD EPYC, Intel Xeon).", "HSE06 levels in VASP, 4 runs (122 to 126 atoms): 110 to 156 s each on 16 vCPUs (AMD EPYC, Intel Xeon).", "r²SCAN optical spectrum in VASP, 4 runs (122 to 126 atoms): 651 to 954 s each on 16 vCPUs (AMD EPYC).", "r²SCAN response to a field in VASP (again, by damped steps, as the Born charges had missed their sum rule) (122 atoms): 4,852 s on 16 vCPUs (AMD EPYC)."]}